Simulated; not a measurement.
{"formula": "Gd2FeCoSi2", "space_group": "P-4m2", "property": "electric field gradients and quadrupole couplings", "method": {"name": "r²SCAN", "program": "dft", "known_error": "In our tests on 74 crystals, none a known magnet or with a U, 83 quadrupole couplings lay typically 10% from the measured ones, but small ones can be far off, and in four salts with nearly degenerate d orbitals Fe's Mössbauer splittings were mostly 1.6 to 3 times too large."}, "notes": ["The gradients are for atoms at rest. Vzz is the tensor's principal value of largest size. A coupling is the size of eQVzz/h, for the isotope's tabulated quadrupole moment Q (Stone, IAEA, INDC(NDS)-0833, 2021).", "Spin–orbit coupling is left out, which can move the gradients at and beside Gd. In our tests it moved some heavy elements' by next to nothing, and Bi's in Bi₂Se₃ by over half.", "The gradient at Gd is less sure than the known error says: in our tests on three metals, Gd's was 0.4 to 1.6 times the measured one.", "The gradients are those of the magnetic state, whose order, uneven filling of the orbitals or slight distortion can give a site a gradient or an asymmetry that the structure's symmetry forbids. Where it makes a site's atoms differ, the largest is given. An NQR line leaves out the hyperfine field of that order, which would split it.", "The remaining notes are on the crystal's structure and ground state.", "r²SCAN puts the magnetic metals Cr, Fe and Co too low in energy beside many of their compounds, so one that has been made can seem unstable, most of all where that element is among its competing phases.", "r²SCAN can give a metal moments that are too large, or that the real one lacks, and can choose the wrong order."], "caution": "Some of these results are doubtful; see the notes after them.", "values": {"sites": {"Gd": {"Vzz_1e21_V_per_m2": -3.03, "asymmetry": 0.71, "isotope": "155Gd", "quadrupole_coupling_size_MHz": 92.9, "highest_NQR_line_MHz": 50.2}, "Fe": {"Vzz_1e21_V_per_m2": -0.17, "asymmetry": 0.0}, "Co": {"Vzz_1e21_V_per_m2": -2.9, "asymmetry": 0.0, "Vzz_axis": "along c", "isotope": "59Co", "quadrupole_coupling_size_MHz": 29.4, "highest_NQR_line_MHz": 6.31}, "Si": {"Vzz_1e21_V_per_m2": -0.82, "asymmetry": 0.88}}}, "structure": {"cell": {"a": 4.029, "c": 6.643}, "sites": [["Gd", "2g", 0, 0.5, 0.3215], ["Fe", "1a", 0, 0, 0], ["Co", "1b", 0.5, 0.5, 0], ["Si", "2g", 0, 0.5, 0.8198]], "relaxed_in": "r²SCAN", "starting_structure": "a calculated one from the Open Quantum Materials Database"}, "ground_state": {"method": "r²SCAN", "program": "dft", "energy_above_hull_meV_per_atom": 59, "magnetic_order": "ferrimagnetic"}, "notes_on_the_results": {"notes": ["By Löwdin's projections, Co's d orbitals hold 7.91 electrons, and dxy + dx²−y² − (dxz + dyz)/2 − dz² is −0.18, with z along the axis of Vzz. These counts move charge from anions to cations, so they compare only between sites with like neighbours, and to about 0.03 electron. A positive imbalance makes Vzz more positive, but uneven p orbitals, which aren't counted, often outweigh it.", "At Gd, Fe and Si, a coarser mesh of k-points may change the gradient by up to a quarter, or by 0.04 × 10²¹ V/m² where it is small.", "Where the asymmetry is near 1, Vzz's sign and axis say little."]}, "run_times": {"this_property": ["r²SCAN single point with electric field gradients, 2 runs (6 atoms, spin-polarised): 43 s (1,690 k-points) and 68 s (3,600 k-points) on 16 vCPUs (AMD EPYC).", "r²SCAN single point (6 atoms, 800 k-points, spin-polarised): 63 s on 4 vCPUs (AMD EPYC).", "Together these used 34 vCPU-minutes."]}}